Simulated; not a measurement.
{"formula": "NiPt5", "space_group": "C2/m", "property": "Bader charges", "method": {"name": "r²SCAN, with Bader's analysis of the density", "program": "our DFT code", "known_error": "In our tests on over 100 crystals, our DFT code's and VASP's mean charges of an element differed by 0.01 e in the median, and by about 0.3 e at most, in perchlorates, where our DFT code's match a calculation with all the electrons."}, "notes": ["Sites are numbered by element in the order of the structure's list, and are given only where an element's atoms differ by 0.05 e or more.", "A Bader charge is not an oxidation state: in a salt it's usually smaller, and in an alloy it also counts how the atoms share the space.", "Our own script averages the atoms' charges, and gives any maximum of the density on a bond between two like atoms of a non-metal or metalloid to those atoms.", "Electrons between the atoms, as in an electride, count as an atom's unless the density has a maximum there.", "The values leave out spin–orbit coupling.", "The remaining notes are on the crystal's structure and ground state.", "r²SCAN can give a metal moments that are too large, or that the real one lacks, and can choose the wrong order."], "caution": "The crystal's structure or ground state is in some doubt; see the notes after the results.", "structure": {"cell": {"a": 12.042, "b": 2.758, "c": 5.493, "beta": 103.8}, "sites": [["Ni", "2a", 0, 0, 0], ["Pt", "2c", 0, 0, 0.5], ["Pt", "4i", 0.3339, 0, 0.1669], ["Pt", "4i", 0.3417, 0, 0.6783]], "relaxed_in": "r²SCAN", "starting_structure": "a calculated one from the Alexandria database"}, "values": {"mean_charges_e": {"Ni": 0.59, "Pt": -0.12}, "charges_of_unlike_sites_e": {"Pt1": -0.07, "Pt2": -0.12, "Pt3": -0.14}, "mean_basin_volumes_Å3": {"Ni": 10.1, "Pt": 15.7}}, "ground_state": {"method": "r²SCAN", "program": "our DFT code", "energy_above_hull_meV_per_atom": 2, "magnetic_order": "ferromagnetic", "kind_of_order_is_decided_in_this_method": false}, "notes_on_the_results": {"notes": ["The remaining notes are on the crystal's structure and ground state.", "The magnetic order is undecided, since the lowest states are too close to rank with confidence."]}, "run_times": {"this_property": ["Our DFT code, r²SCAN single point with Bader charges (6 atoms, 972 k-points, spin-polarised): 45 s on 16 vCPUs (AMD EPYC)."]}}